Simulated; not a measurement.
{"formula": "Sr2V2O7", "space_group": "C2/m", "property": "point defect", "of": {"defect": "Ni on V's site"}, "method": {"name": "HSE06 supercell at one k-point, with the atoms held where r²SCAN left them after a search in PBEsol, and corrected for its size", "program": "VASP 6.6.1, with our DFT code for the band gap and the permittivities, and pydefect 0.10.1 for the correction", "known_error": "Twelve levels of V to Ni in five semiconductors, none an oxide or halide, lay 0.2 eV too near the valence band on average and up to 0.75."}, "notes": ["Charges from +3 to −3 were calculated, in a supercell of 55 atoms whose images lie 9.7 Å apart. There, at one mean-value k-point, away from Γ, VASP relaxed 36 defect structures with PBEsol, and then, with r²SCAN, the best at each charge that the defect held. A relaxation stops, often at its first step in the second functional, once it is predicted to gain under 4 meV more in the first or 8 meV in the second, and that gain is counted. One that runs out of steps may have up to 50 meV left. The size correction (after Kumagai and Oba) uses a static permittivity of 7.9 to 9.2 by axis.", "Where Ni has a partly filled d or f shell, its levels are less sure, since its structures and spins come from semilocal functionals, and a hybrid too can misplace such a shell.", "Only the nearest neighbours are listed, so longer bonds may be left out.", "The remaining notes are on the crystal's structure and ground state.", "In our tests on thirteen oxides of pentavalent V, the gap in r²SCAN was from 13% narrower than the measured one to 30% wider, and more often wider."], "caution": "Some of these results are doubtful; see the notes after them.", "structure": {"cell": {"a": 7.604, "b": 9.711, "c": 4.994, "beta": 101.29}, "sites": [["Sr", "4g", 0, 0.3012, 0], ["V", "4i", 0.2186, 0, 0.4168], ["O", "2c", 0, 0, 0.5], ["O", "4i", 0.3717, 0, 0.7096], ["O", "8j", 0.2408, 0.143, 0.2331]], "relaxed_in": "r²SCAN", "starting_structure": "a calculated one from the Alexandria database"}, "values": {"host_band_gap_eV": 4.89, "stable_charges": [2, 1, 0, -1, -2, -3], "transition_levels": [{"charges": "+2/+1", "above_valence_band_eV": 0.83, "below_conduction_band_eV": 4.06}, {"charges": "+1/0", "above_valence_band_eV": 1.44, "below_conduction_band_eV": 3.45}, {"charges": "0/-1", "above_valence_band_eV": 2.0, "below_conduction_band_eV": 2.9}, {"charges": "-1/-2", "above_valence_band_eV": 2.8, "below_conduction_band_eV": 2.09}, {"charges": "-2/-3", "above_valence_band_eV": 4.15, "below_conduction_band_eV": 0.75}]}, "ground_state": {"method": "r²SCAN", "program": "our DFT code", "energy_above_hull_meV_per_atom": 26, "magnetic_order": "none"}, "notes_on_the_results": {"notes": ["VASP then ran HSE06 on six of the defect's structures and on the perfect cell, with the atoms held. Those are the states that were stable in r²SCAN or might become so, with any other spin that lay lowest in PBEsol but that neither of the two could hold, and the hybrid hasn't tested any other charge. The valence-band top is the perfect cell's highest level, moved by r²SCAN's step from its k-point to the true top, and the gap of 4.9 eV is HSE06's by our DFT code.", "As the Fermi level rises through the gap, the defect's charge goes from +2 to +1, then 0, then −1, then −2, then −3. (+2/+1) lies 0.83 eV above the valence-band top and 4.06 eV below the conduction-band bottom. (+1/0) lies 1.44 eV above the valence-band top and 3.45 eV below the conduction-band bottom. (0/−1) lies 2.00 eV above the valence-band top and 2.90 eV below the conduction-band bottom. (−1/−2) lies 2.80 eV above the valence-band top and 2.09 eV below the conduction-band bottom. (−2/−3) lies 4.15 eV above the valence-band top and 0.75 eV below the conduction-band bottom.", "Counting from the valence-band top, the study from r²SCAN's energies, in the same gap, has (+2/+1) at 0.89 eV; (+1/0) at 0.98 eV; (0/−1) at 2.23 eV; (−1/−2) at 3.17 eV; (−2/−3) at 4.39 eV.", "At a charge of −3, with two unpaired electrons and 85% of the atoms' spin on one Ni, it has 3 O at 1.81 to 1.89 Å, where V had 4 O at 1.68 to 1.79 Å (of which 1 O is now 2.43 Å away), and lies 0.3 Å off the site, and one V atom has moved 0.9 Å towards the defect's site. At a charge of −2, with three unpaired electrons and 66% of the atoms' spin on one Ni, it has 3 O at 1.71 to 1.87 Å, where V had 4 O at 1.68 to 1.79 Å (of which 1 O is now 2.56 Å away), and lies 0.5 Å off the site, and one V atom has moved 0.9 Å towards the defect's site. At a charge of −1, with four unpaired electrons and 55% of the atoms' spin on one Ni, it has 4 O at 1.74 to 1.88 Å, where V had 4 O at 1.68 to 1.79 Å. At a charge of 0, with five unpaired electrons and 45% of the atoms' spin on one Ni, it has 4 O at 1.73 to 1.83 Å, where V had 4 O at 1.68 to 1.79 Å. At a charge of +1, with two unpaired electrons and 98% of the atoms' spin on one Ni and three O, it has 3 O at 1.67 to 1.92 Å, where V had 4 O at 1.68 to 1.79 Å (of which 1 O is now 2.21 Å away), and lies 0.5 Å off the site, and one O atom has moved 1.6 Å off its site, and two O have formed a bond of 1.36 Å.", "At a charge of +1, HSE06 leaves a force of 1.9 eV/Å, net of any in the perfect cell, on an atom, so that state might gain up to some tenths of an eV by relaxing.", "In r²SCAN another spin lay about as low at a charge of −1. The hybrid may not have been run with that spin, so such a charge may be more stable than it seems here.", "In the study in r²SCAN, the last electron at a charge of −3 is bound hardly more deeply, if at all, than one that traps itself in the perfect crystal, which gains 0.61 eV with its self-interaction avoided. So it may belong or pass to the host, and that charge may not be stable. In such a compound of V, HSE06's gap may be too wide as well as too narrow, and the levels' depths err with it.", "The remaining notes are on the crystal's structure and ground state.", "The crystal lies 26 meV per atom above another structure of this formula, in space group P4_1."]}, "run_times": {"this_property": ["Our DFT code, r²SCAN single point (11 atoms, 48 k-points): 9 s on 4 vCPUs (AMD EPYC).", "Our DFT code, HSE06 single point with band energies (11 atoms, 36 k-points, bands at 4 k-points): 41 s on 16 vCPUs (AMD EPYC).", "Our DFT code, r²SCAN single point with band energies (11 atoms, 135 k-points, bands at 4 k-points): 10 s on 4 vCPUs (AMD EPYC).", "Our DFT code, r²SCAN DFPT Γ-point phonons, permittivity and Born charges with their ground state (11 atoms, 48 k-points, further k-points of its own for the field's response): 23 s on 16 vCPUs (AMD EPYC).", "pydefect, finite-size charge corrections, 45 runs: 2 to 3 s each on 4 vCPUs, summing to 96 s.", "Its runs, timed or not, include those on the perfect crystal, and the semilocal search for the defect's structures."]}}